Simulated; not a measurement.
{"material": "amorphous Hf₇₄Sc₂₆ oxide", "nominal_atomic_percent": {"Hf": 25.78, "O": 65.16, "Sc": 9.06}, "how_its_cells_were_made": "The learned potential PET-MAD-S 1.6 cooled 6 melts of about 100 atoms (starting temperature 4300 to 4500 K) at 94 to 99 K/ps, with its pressure corrected to DFT's, to 45% of their starting temperature, and then to 300 K in a few ps. VASP, in r²SCAN+rVV10 without spin, then relaxed each glass's atoms and volume at 0 K. Springs kept the hot anions from pairing. So fast a quench leaves more disorder than a real glass has, and the composition may really crystallise or unmix.", "cell": "Number 2 of 6. One cell's values scatter about the glass's.", "atoms_in_the_cell": {"Hf": 26, "O": 64, "Sc": 8}, "structure": {"method": "A learned potential's quench, last relaxed in r²SCAN+rVV10 by our DFT code.", "cubic_cell_side_angstrom": 10.632, "positions_angstrom": {"Hf": [[1.71, 1.66, 5.74], [1.94, 6.78, 10.48], [10.04, 10.25, 4.09], [7.4, 8.57, 5.49], [7.9, 6.55, 2.69], [9.76, 4.49, 10.45], [5.72, 0.05, 3.17], [9.43, 4.23, 4.76], [5.08, 8.77, 0.04], [6.96, 5.96, 10.19], [10.22, 1.64, 7.75], [6.86, 3.34, 7.89], [1.63, 4.96, 2.48], [2.61, 1.03, 2.33], [4.37, 5.75, 8.25], [7.44, 2.84, 2.54], [2.55, 8.27, 2.76], [5.33, 1.81, 0.21], [0.48, 10.22, 0.22], [4.58, 4.89, 2.04], [3.81, 9.74, 5.6], [1.61, 8.42, 7.8], [0.17, 7.19, 5.15], [6.05, 0.1, 8.19], [1.95, 3.1, 9.61], [8.07, 9.82, 1.23]], "O": [[0.87, 4.02, 0.73], [6.09, 6.25, 1.45], [3.68, 10.04, 3.32], [8.57, 5.73, 0.89], [3.38, 6.28, 2.91], [8.27, 4.65, 8.95], [10.14, 5.5, 6.31], [3.28, 8.04, 4.69], [6.67, 7.12, 4.21], [0.12, 3.87, 3.22], [7.66, 4.6, 3.5], [8.92, 2.27, 3.92], [1.19, 6.89, 1.73], [4.63, 9.63, 7.42], [3.46, 8.08, 0.87], [1.77, 6.81, 6.54], [4.95, 4.67, 4.19], [9.8, 0.23, 1.98], [10.36, 0.6, 5.88], [8.35, 1.93, 7.41], [2.73, 3.5, 5.69], [1.82, 9.91, 1.68], [9.53, 9.05, 0.12], [0.24, 5.97, 9.53], [9.53, 6.18, 3.93], [5.47, 7.17, 9.49], [8.51, 8.41, 2.51], [7.04, 0.97, 1.66], [0.83, 8.73, 3.88], [3.68, 2.53, 10.2], [4.53, 1.21, 1.96], [6.54, 1.87, 9.27], [1.4, 8.78, 9.8], [4.75, 6.51, 6.47], [10.22, 0.14, 9.02], [1.12, 1.19, 3.71], [1.47, 5.64, 4.46], [8.12, 7.29, 9.27], [6.06, 9.22, 1.75], [7.13, 9.74, 9.91], [7.73, 3.92, 6.0], [10.5, 3.11, 9.11], [5.94, 1.63, 6.73], [7.95, 10.45, 4.23], [2.61, 4.56, 8.37], [7.64, 6.84, 6.59], [0.15, 3.11, 6.05], [10.28, 8.06, 7.58], [3.0, 7.2, 8.77], [7.56, 9.78, 7.2], [1.99, 9.93, 6.54], [3.58, 1.13, 5.17], [3.0, 3.45, 2.52], [5.92, 3.48, 1.33], [3.2, 5.31, 0.51], [5.76, 4.61, 9.28], [8.91, 3.0, 1.11], [9.36, 8.64, 5.18], [6.19, 1.95, 4.05], [1.73, 1.89, 7.84], [5.29, 4.15, 6.89], [1.3, 1.52, 0.7], [4.74, 10.6, 9.97], [5.73, 9.68, 4.94]], "Sc": [[1.38, 4.67, 6.66], [4.69, 2.89, 5.37], [10.46, 2.28, 2.1], [9.16, 6.31, 7.89], [6.43, 5.52, 5.49], [7.69, 1.44, 5.49], [8.82, 9.13, 8.82], [3.45, 6.11, 4.95]]}}, "density": {"method": "The volume that VASP's r²SCAN+rVV10 gave after the learned potential's quench.", "known_error": "It was 4% from the measured density (root mean square) in 45 oxide glasses and dense films.", "g_per_cm3": 8.32}, "thermal_conductivity": {"method": "Calculated by the harmonic theory of Allen and Feldman, in r²SCAN+rVV10 without spin, by our plane-wave PAW DFT code. That relaxed the cell's atoms again at its volume, to 0.003 eV/Å, and found its force constants by perturbation theory, at 500 eV and Γ. They were interpolated to 4×4×4 wavevectors, with the long-ranged forces of the Born charges. A mode's diffusivity sums its couplings to the others by the heat flux, and we gave that sum's delta function a Gaussian's standard deviation of 1.2 meV, which is four spacings of the lower half of the modes. The modes have Bose–Einstein statistics, and the structure is frozen at every temperature. Anharmonicity, the long free paths of sound waves, any electrons' heat and a film's interfaces are left out.", "known_error": "It usually reads low, and it failed its check on films. For about 55 bulk oxide glasses at room temperature, it gave a median 0.8 of the measured value, and 0.65 to 1.1 for eight in ten. About a quarter of those were measured as diffusivities, which we multiplied by our own heat capacities. For 19 oxide and nitride films the median was 0.8 too, but that range was 0.5 to 1.6, and it predicted the changes between one laboratory's films no better than assuming none. In–Zn and In–Ga–Zn oxides read 0.45 to 0.75, and no oxide of Hf or Zr could be checked. Other temperatures are nearly unchecked, and the cold values can be much lower still, as Si₃N₄'s was at 100 K.", "at_300_k_w_per_m_k": 0.85, "along_x_y_and_z_at_300_k_w_per_m_k": [0.87, 0.831, 0.848], "by_temperature_w_per_m_k": {"100 K": 0.419, "150 K": 0.581, "200 K": 0.702, "250 K": 0.788, "300 K": 0.85, "400 K": 0.926, "500 K": 0.967, "600 K": 0.992}}, "dielectric_response": {"method": "Perturbation theory in r²SCAN+rVV10 by our DFT code, on a shifted 2×2×2 mesh, with the ions' part from the harmonic modes at Γ. One soft mode can dominate that part in a cell.", "known_error": "These weren't themselves checked against measurements. In 356 oxide cells both constants were a median 2% above those of a method in VASP, whose static constant erred by about 25% against measured oxides. That one was 1.6 to 1.8 times too high for five of nine films with much La or Zr, and only 0.4 to 0.6 of the four highest measured constants, those of Nb₂O₅, SrTa₂O₆, LaLuO₃ and a bismuth borate.", "electronic_dielectric_constant": 4.4, "static_dielectric_constant": 22.0, "mean_born_charges_e": {"Hf": 5.05, "O": -2.52, "Sc": 3.78}}, "run_times": ["r²SCAN+rVV10 relaxation, perturbation theory with a field and Allen–Feldman sums in our DFT code (98 atoms): 865 s on 16 vCPUs (AMD EPYC)."]}